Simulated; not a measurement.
{"formula": "Cu2GeSeS2", "space_group": "Imm2", "property": "plasma frequency and Fermi velocity", "method": {"name": "r²SCAN", "program": "The DFT code and BoltzTraP2 26.3.1", "known_error": "In our tests on 28 metals, its plasma frequencies missed the measured ones by 13% in the median and were mostly too high, most of all in the magnets Fe and FeSn, at 1.7 and 2.6 times the measured."}, "notes": ["The remaining notes are on the crystal's structure and ground state.", "r²SCAN puts Cu's and Ag's filled d levels too high, so such a compound's gap is typically 0.6 to 1.1 eV too narrow, and can close."], "caution": "Some of these results are doubtful; see the notes after them.", "values": {"plasma_frequency_eV": null, "rms_fermi_velocity_1e5_m_per_s": null, "resistivity_times_mean_free_path_1e-16_ohm_m2": null}, "structure": {"cell": {"a": 3.83, "b": 11.264, "c": 5.378}, "sites": [["Cu", "4d", 0, 0.323, 0], ["Ge", "2a", 0, 0, 0.057], ["Se", "2b", 0, 0.5, 0.2689], ["S", "4d", 0, 0.1684, 0.2734]], "relaxed_in": "r²SCAN", "starting_structure": "a calculated one, made by putting other elements into a structure from the Materials Project or the Crystallography Open Database and relaxing it with the learned potential PET-OMat"}, "ground_state": {"method": "r²SCAN", "program": "dft", "energy_above_hull_meV_per_atom": 2, "magnetic_order": "none"}, "notes_on_the_results": {"notes": ["BoltzTraP2 interpolated the bands from 15568 irreducible k-points. The sums over the Fermi surface are at 300 K, without spin–orbit coupling. The plasma frequency is Drude's, unscreened. All electrons are taken to have one mean free path λ, which isn't calculated. Correlations that make electrons heavier are left out. The figures below failed a check, so they are only a guide, and aren't given as values.", "The plasma frequency is 0.35 eV along a, 0.21 along c and 0.16 along b, with a root mean square of 0.25. The root-mean-square velocity is 2.47 × 10⁵ m/s.", "The resistivity times λ is 1200 × 10⁻¹⁶ Ω m² along a, 2800 along c and 5600 along b, with a harmonic mean of 2200. A product of over 999 isn't given as a value, since it is only rough, and the k-mesh's noise can make it far too low.", "With under 0.02 states per eV and atom at the Fermi level the sums are unsure, since the k-meshes may miss or misjudge such small pockets of carriers. The valence and conduction bands overlap by next to nothing, if at all, so the number of carriers depends strongly on the temperature.", "A plasma frequency under 0.2 eV may be mostly the k-mesh's noise."]}, "run_times": {"this_property": ["r²SCAN single point with band energies (6 atoms, 432 k-points, bands at 110 k-points): 22 s on 4 vCPUs (AMD EPYC).", "r²SCAN single point with band energies, 19 runs (6 atoms, 432 k-points): from 9 s (bands at 320 k-points) to 44 s (bands at 1,946 k-points) on 16 vCPUs (AMD EPYC), summing to 8.2 min.", "BoltzTraP2, band interpolation and Boltzmann transport, 4 runs (6 atoms, 4 bands): from 2 s (110 irreducible k-points) to 16 s (2,002 irreducible k-points) on 4 vCPUs (Intel Xeon), summing to 24 s.", "BoltzTraP2, band interpolation and Boltzmann transport, 2 runs (6 atoms, 4 bands): 2.3 min (5,617 irreducible k-points) and 13 min (15,568 irreducible k-points) on 32 vCPUs.", "Together these used 10 vCPU-hours."]}}